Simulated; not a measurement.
{"formula": "Mg7Ir2Au2", "space_group": "P-1", "property": "Mössbauer parameters", "of": {"nucleus": "193Ir"}, "method": {"name": "r²SCAN", "program": "dft", "known_error": "These runs use's own PAW data, which differ from the ground state's."}, "notes": ["Spin–orbit coupling is left out, which can move the gradients at and beside Ir and Au. In our tests it moved some heavy elements' by next to nothing, and Bi's in Bi₂Se₃ by over half.", "Where the asymmetry is near 1, the signs and Vzz's axis say little."], "structure": {"cell": {"a": 5.255, "b": 6.282, "c": 6.804, "alpha": 92.54, "beta": 108.94, "gamma": 107.41}, "sites": [["Mg", "1a", 0, 0, 0], ["Mg", "2i", 0.1544, 0.6977, 0.3885], ["Mg", "2i", 0.417, 0.0223, 0.7816], ["Mg", "2i", 0.4822, 0.4644, 0.2072], ["Ir", "2i", 0.1371, 0.6488, 0.9222], ["Au", "2i", 0.2063, 0.1837, 0.4226]], "relaxed_in": "r²SCAN", "starting_structure": "a calculated one from the Alexandria database"}, "values": {"sites": {"Ir": {"isomer_shift_mm_per_s": 0.93, "quadrupole_splitting_mm_per_s": -0.8, "Vzz_1e21_V_per_m2": -4.65, "asymmetry": 0.87, "Vzz_axis": "at 65° to its shortest bond (to Ir)"}}}, "ground_state": {"method": "r²SCAN", "program": "dft", "energy_above_hull_meV_per_atom": 62, "magnetic_order": "none"}, "notes_on_the_results": {"notes": ["The parameters are for atoms at rest. Velocities are for the γ ray of 73 keV. The splitting has the sign of eQVzz, for the ground level's tabulated quadrupole moment Q of +751 mb (Stone, IAEA, INDC(NDS)-0833, 2021).", "At Ir, a coarser mesh of k-points changes the quadrupole splitting by 0.04 mm/s.", "By Löwdin's projections in the DFT code, Ir's d orbitals hold 8.64 electrons, and dxy + dx²−y² − (dxz + dyz)/2 − dz² is −0.04, with z along the axis of Vzz. These counts move charge from anions to cations, so they compare only between sites with like neighbours, and to about 0.03 electron. A positive imbalance makes Vzz more positive, but uneven p orbitals, which aren't counted, often outweigh it.", "The isomer shift is against Ir metal, from the density at the nucleus by a straight line that is fitted to the measured shifts of 7 sites. So few sites make the known error itself unsure, and five of them are complex ions, which we calculated in salts of our own choice."]}, "run_times": {"this_property": ["r²SCAN single point with electric field gradients (11 atoms, 960 k-points): 97 s on 16 vCPUs (Intel Xeon).", "r²SCAN single point with electric field gradients on a coarser k-mesh as a check (11 atoms, 480 k-points): 2.4 min on 4 vCPUs (Intel Xeon).", "r²SCAN single point (11 atoms, 480 k-points): 25 s on 16 vCPUs (AMD EPYC).", "Together these used 42 vCPU-minutes."]}}